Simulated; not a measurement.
{"formula": "Mg3Ga4", "space_group": "Immm", "property": "optical response and colour of a metal", "method": {"name": "r²SCAN", "program": "dft", "known_error": "In our tests on 21 metals, its reflectance near 633 nm missed the measured one by 4 percentage points in the median, but by 19 to 28 in copper, TiN and AuAl₂, and in an earlier test by 38 in VN."}, "notes": ["The spectrum is that of independent particles, without local fields or spin–orbit coupling. The free electrons' damping isn't calculated, but taken as 0.1 eV. The transitions between bands are smeared by 0.1 eV, and their lifetimes, which would smooth peaks and dips, are left out.", "A reflectance is a flat surface's at normal incidence, and the colour is that of its mirror reflection in daylight. They and ε are means over polarisations. The film is free-standing and has that mean ε, and the sunlight is AM1.5G. The sphere is far smaller than the wavelength, and a value for a range is a mean over photon energy. The dip is the lowest clear local minimum from 390 to 750 nm, and its place is only rough.", "The lowest plasmon is taken as the first energy at which ε₁ rises through zero with an ε₂ under 2, or under 5 if that zero is sharp. The strongest peak of energy loss can lie far higher. Over 8 eV ε₁ often grazes zero, so the plasmon can be many eV wide, and another zero could have counted. Its energy hasn't been tested against measurement."], "values": {"unscreened_plasma_energy_of_free_electrons_eV": 8.37, "least_unscreened_plasma_energy_over_polarisations_eV": 7.04, "polarisation_of_plasmon_and_onset": "along a", "lowest_plasmon_eV": 13.24, "interband_onset_eV": null, "reflectance_percent": {"450 nm": 85, "550 nm": 83, "633 nm": 79, "650 nm": 79}, "permittivity_at_633_nm": {"ε1": -29, "ε2": 31}, "dip_in_reflectance": {"wavelength_nm": 660, "reflectance_percent": 79}, "interband_ε2": {"0.5 eV": 101, "0.75 eV": 104, "1 eV": 68, "1.25 eV": 41, "1.5 eV": 32, "2 eV": 30, "3 eV": 8.9, "5 eV": 2.1}, "plasmonic_quality_−ε1/ε2_at_633_nm": 0.95, "colour_CIELAB": {"L*": 93, "a*": -2, "b*": -1, "C*": 2}, "sunlight_absorbed_by_an_opaque_piece_percent": 16, "daylight_through_a_10_nm_film_percent": 10, "width_of_hyperbolic_range_eV": 0.0, "absorption_of_a_small_sphere_in_water_um2_per_um3": {"400 to 700 nm": 5.1, "700 to 1350 nm": 1.7}, "mean_interband_ε2_from_800_to_2500_nm": 67}, "structure": {"cell": {"a": 3.062, "b": 3.972, "c": 21.216}, "sites": [["Mg", "2a", 0, 0, 0], ["Mg", "4i", 0, 0, 0.144], ["Ga", "4i", 0, 0, 0.2817], ["Ga", "4i", 0, 0, 0.4285]], "relaxed_in": "r²SCAN", "starting_structure": "a calculated one from the Alexandria database"}, "ground_state": {"method": "r²SCAN", "program": "dft", "energy_above_hull_meV_per_atom": 74, "magnetic_order": "none"}, "notes_on_the_results": {"notes": ["The free electrons' plasma energy is 8.37 eV (9.4 along a, 8.5 along b and 7.0 along c). The plasmon is given for light polarised along a, where the crystal conducts best. With the transitions between bands, the lowest plasmon lies at 13.24 eV, where that polarisation's ε₁ rises through zero and ε₂, with the free electrons' part, is 0.07.", "For light polarised along a, the ε₂ of the transitions between bands is already over 1 at 0.3 eV, the lowest energy that is looked at, so no onset is given. A clear window, in which it stays under 1 just above the plasmon, is looked for only where the plasmon lies under 5 eV.", "At 633 nm, by axis, ε is −33 + 24i along a, −11 + 38i along b and −44 + 30i along c. Depending on the polarisation, it reflects 83% along a, 69% along b and 85% along c, a contrast of 17 points by the unrounded values.", "The absorption of a small sphere of it in water has no strong, clear peak between 0.5 and 5 eV, but rises to 64 μm² per μm³ by 5 eV. The sphere's plasmon needs ε₁ near −3.5 and a small ε₂.", "From 0.64 eV to 0.76 eV, ε₁ is negative for one polarisation and positive for another. But to count as hyperbolic it has to be larger in size than ε₂ in both, and no such range is 0.05 eV wide. Within that stretch it comes nearest at 0.68 eV, where ε is −209 + 101i along a, −149 + 80i along b and 18 + 159i along c."]}, "run_times": {"this_property": ["r²SCAN single point with independent-particle optics (7 atoms, 480 k-points, 240-point k-mesh for the optics, 83 bands, k·p interpolation between the k-points): 2.0 min on 4 vCPUs (AMD EPYC)."]}}